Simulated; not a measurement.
{"formula": "Cr7Mn", "space_group": "R-3m", "property": "Bader charges", "method": {"name": "r²SCAN, with Bader's analysis of the density", "program": "our DFT code", "known_error": "In our tests on over 100 crystals, our DFT code's and VASP's mean charges of an element differed by 0.01 e in the median, and by about 0.3 e at most, in perchlorates, where our DFT code's match a calculation with all the electrons."}, "notes": ["A Bader charge is not an oxidation state: in a salt it's usually smaller, and in an alloy it also counts how the atoms share the space.", "Our own script averages the atoms' charges, and gives any maximum of the density on a bond between two like atoms of a non-metal or metalloid to those atoms.", "Electrons between the atoms, as in an electride, count as an atom's unless the density has a maximum there.", "The remaining notes are on the crystal's structure and ground state.", "r²SCAN puts the magnetic metals Cr, Fe and Co too low in energy beside many of their compounds, so one that has been made can seem unstable, most of all where that element is among its competing phases.", "r²SCAN can give a metal moments that are too large, or that the real one lacks, and can choose the wrong order.", "r²SCAN's large moments on Cr made several metals' volumes over 5% too large in our tests."], "values": {"mean_charges_e": {"Cr": 0.02, "Mn": -0.11}, "mean_basin_volumes_Å3": {"Cr": 13.2, "Mn": 13.5}}, "structure": {"cell": {"a": 8.421, "c": 10.315}, "sites": [["Cr", "6c", 0, 0, 0.1243], ["Cr", "18h", 0.167, 0.833, 0.4585], ["Cr", "18h", 0.1662, 0.8338, 0.9581], ["Mn", "6c", 0, 0, 0.3739]], "relaxed_in": "r²SCAN", "starting_structure": "a calculated one from the Alexandria database"}, "ground_state": {"method": "r²SCAN", "program": "our DFT code", "energy_above_hull_meV_per_atom": 18, "magnetic_order": "antiferromagnetic"}, "run_times": {"this_property": ["Our DFT code, r²SCAN single point with Bader charges (16 atoms, 500 k-points, spin-polarised): 2.4 min on 16 vCPUs (Intel Xeon)."]}}